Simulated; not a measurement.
{"film": "amorphous In–Ga–Zn oxide (In:Ga:Zn = 2:1:1)", "defect": "an oxygen vacancy", "method": "Plane-wave PAW DFT in VASP 6.6.1, with the potentials In_d, Ga_d_GW, Zn, O and H, at 450 eV, in a periodic amorphous cell of about 72 metal atoms, made self-consistent at the one k-point (¼, ¼, ¼). Each run begins with a rough one in PBEsol, which in a charged cell gives a BRMIX warning, as it starts from neutral atoms. Every run is a single point at a structure that r²SCAN relaxed in our DFT code, in a cell that a learned potential had quenched. A defect's structure is a minimum from a search about one site. It needn't be the lowest there, nor its charge the stable one. The cell has one defect for about 100 O, and a uniform background cancels any charge. Its O are matched to the perfect film's by the least movement, which also names any vacant site, and a distance from the defect is from the nearest of that site and its H. The O K edge is the absorption of X-rays by one O's 1s electron, in the dipole approximation, as the mean of three polarisations. The cell is made self-consistent, without spin, with a whole 1s electron or half of one taken from that O and from the cell, in the meta-GGA r²SCAN or LAK. With that density held, the empty levels are found at four special k-points. A line's energy is its level, plus the cost in total energy of the whole hole in the same functional, plus one constant for each method, which puts crystalline ZnO's highest peak at 537.6 eV, the median of seven published spectra, which span 1.1 eV. Lines are Gaussians, 1 eV wide at half height, and there are no vibrations or excitations of a second electron. Everything is for 528 to 548 eV. The edge is where the cross-section first reaches 0.25 Mb, the mean energy is weighted by it, and a peak is a maximum that stands out by 3% of the highest. An initial-state shift is the depth of r²SCAN's 1s level with no hole, less the mean in the perfect cell. For that, the levels of the half of the atoms that lie furthest from the defect are aligned with the perfect cell's. The O is the hydroxyl's, or at a vacancy the one within 4 Å whose level the vacancy changes most, up or down. It's compared with the O at the same site of the perfect film. A film's spectrum would be the mean over all its O. The initial-state shifts aren't corrected for the charged defect's periodic images or background. In, Ga and Zn count as bonded to O within 2.65, 2.35 and 2.5 Å, and to H within 2.45, 2.2 and 2.25, and H to O within 1.3.", "film's_making": "The film is modelled by 8 cubic, periodic and stoichiometric cells of 171 atoms, with no surface and no hydrogen of their own. A learned potential cooled each from a melt, at 10 K/ps from 1,900 to 700 K, at no pressure. r²SCAN relaxed the cells to zero pressure, though a cube keeps a shear stress of about 1 GPa, and aged them: it put a vacancy (neutral, and +2) or a proton at each O, or a hydride beside each metal atom, relaxed, undid that and relaxed again, and kept any form that was over 0.04 eV lower with no O–O or metal–metal bond. A wider search can still find lower ones. A sputtered or ALD film isn't made so, and its structure may differ.", "known_errors": "At three sites in r²SCAN with a whole hole, a 3×3×3 mesh in place of the four k-points changed the cross-section by 1% on average, and moved the edge and peaks by at most 0.1 eV, though a faint peak can come or go. No larger cell was tried, and no second code has repeated a spectrum.", "lab_check": "Six measured peaks of crystalline β-Ga₂O₃, In₂O₃ and Mg(OH)₂ were compared with our nearest ones. On the scale that we had fixed beforehand, from the highest peaks of ZnO and MgO, r²SCAN's with a whole hole were 1.0 eV off on average, or 30% of the peaks' spacing, which misses our bar of 15%. That matched different peaks of MgO, so after seeing the spectra we set the scale here on ZnO alone. On it the miss is 0.5 eV (15%) with a whole hole in either functional, which is no fresh test. Half a hole does as well on the oxides, but gives no separate first peak in the hydroxide. The heights weren't checked, and we found no measured spectrum of a film like these or of a defect.", "series": "O K edges: oxygen vacancies in amorphous In–Ga–Zn oxide (In:Ga:Zn = 2:1:1)", "cell": {"name": "cell 6, site 140", "atoms_with_no_defect": "In36 Ga18 Zn18 O99", "side_Å": 13.0, "film's_density_g/cm³": 6.1}, "charge": "+2", "metals_about_the_vacant_site_in_the_perfect_film": "In2Zn", "atoms_within_4_Å_of_the_defect_or_described_below,_by_their_numbers_in_this_cell,_xyz_in_Å": "the vacant site: 0.00 0.00 0.00; O 159: -2.03 -0.20 -0.49; In 23: 2.04 -0.71 -1.16; In 9: -1.67 -1.43 1.14; O 105: 0.22 -1.38 -2.04; Zn 64: -1.97 1.75 -0.08; Ga 40: -1.47 -0.71 -2.19; O 87: 1.77 0.97 -2.36; O 126: -0.66 -0.66 2.97; O 85: -0.43 -2.95 1.22; O 109: -1.73 2.11 1.83; O 162: 1.20 1.81 2.52; O 122: 2.22 -2.48 -0.06; Ga 42: 1.03 0.13 3.23; O 128: 2.17 -1.01 2.41; O 169: -1.69 0.92 -3.01; O 110: -1.21 3.29 -0.97; In 7: 1.57 -2.95 1.87; O 152: 3.92 -0.08 -0.02", "O": "atom 159", "is": "the most changed O within 4 Å", "neighbours_(and_how_many_O_each_metal_has)": "Ga at 1.85 Å (4 O), Zn at 1.99 Å (4 O), In at 2.07 Å (4 O)", "from_the_defect_Å": 2.1, "in_the_perfect_film": "Ga at 1.80 Å (4 O), Zn at 2.07 Å (5 O), In at 2.12 Å (5 O)", "moved_from_there_Å": 1.34, "initial-state_shift_in_r²SCAN_eV": 0.67, "of_which_the_change_from_the_perfect_film_eV": 0.84, "absorption_in_the_perfect_film": {"cross-section_in_Mb_at_every_0.5_eV_from_528_eV": {"r²SCAN, whole hole": "0.00 0.00 0.00 0.00 0.01 0.03 0.09 0.18 0.32 0.50 0.72 0.92 1.12 1.23 1.06 0.73 0.53 0.49 0.55 0.61 0.70 0.74 0.67 0.61 0.60 0.59 0.52 0.44 0.43 0.42 0.39 0.35 0.32 0.30 0.27 0.26 0.27 0.29 0.32 0.34 0.35", "r²SCAN, half a hole": "0.00 0.00 0.00 0.00 0.02 0.05 0.10 0.19 0.31 0.44 0.57 0.74 1.03 1.37 1.27 0.88 0.67 0.66 0.70 0.79 0.88 0.86 0.81 0.78 0.80 0.77 0.67 0.59 0.54 0.53 0.50 0.44 0.39 0.35 0.32 0.32 0.32 0.34 0.35 0.36 0.38", "LAK, whole hole": "0.00 0.00 0.00 0.00 0.01 0.04 0.10 0.19 0.33 0.50 0.74 0.96 1.14 1.19 0.99 0.70 0.52 0.49 0.53 0.58 0.67 0.70 0.64 0.61 0.58 0.56 0.49 0.43 0.42 0.41 0.38 0.34 0.31 0.29 0.27 0.26 0.27 0.29 0.32 0.34 0.35"}, "peaks_in_eV_(and_Mb)": {"r²SCAN, whole hole": "534.5 (1.23), 538.4 (0.74)", "r²SCAN, half a hole": "534.6 (1.40), 538.1 (0.88)", "LAK, whole hole": "534.3 (1.20), 538.3 (0.70)"}, "edge_eV": {"r²SCAN, whole hole": 531.75, "r²SCAN, half a hole": 531.76, "LAK, whole hole": 531.73}, "mean_energy_eV": {"r²SCAN, whole hole": 538.25, "r²SCAN, half a hole": 538.55, "LAK, whole hole": 538.21}}, "absorption_with_the_defect": {"cross-section_in_Mb_at_every_0.5_eV_from_528_eV": {"r²SCAN, whole hole": "0.00 0.00 0.00 0.00 0.00 0.01 0.06 0.15 0.29 0.61 1.00 1.19 1.20 1.03 0.85 0.77 0.67 0.56 0.52 0.53 0.48 0.41 0.42 0.40 0.40 0.43 0.43 0.42 0.45 0.50 0.49 0.42 0.38 0.39 0.46 0.52 0.52 0.49 0.47 0.46 0.45", "r²SCAN, half a hole": "0.00 0.00 0.00 0.00 0.00 0.02 0.07 0.18 0.35 0.58 0.79 1.01 1.23 1.24 1.17 1.05 0.85 0.74 0.73 0.66 0.55 0.54 0.51 0.46 0.49 0.52 0.51 0.51 0.56 0.57 0.53 0.48 0.44 0.48 0.55 0.58 0.55 0.53 0.52 0.50 0.50", "LAK, whole hole": "0.00 0.00 0.00 0.00 0.00 0.03 0.09 0.17 0.35 0.78 1.11 1.16 1.09 0.91 0.79 0.73 0.61 0.51 0.50 0.52 0.45 0.38 0.39 0.38 0.38 0.42 0.42 0.42 0.46 0.50 0.47 0.41 0.37 0.39 0.45 0.50 0.51 0.49 0.46 0.45 0.45"}, "peaks_in_eV_(and_Mb)": {"r²SCAN, whole hole": "533.8 (1.22), 542.6 (0.51), 545.8 (0.53)", "r²SCAN, half a hole": "534.2 (1.26), 542.3 (0.57), 545.4 (0.58)", "LAK, whole hole": "533.4 (1.16), 542.6 (0.50), 545.8 (0.51)"}, "edge_eV": {"r²SCAN, whole hole": 531.91, "r²SCAN, half a hole": 531.74, "LAK, whole hole": 531.81}, "mean_energy_eV": {"r²SCAN, whole hole": 538.72, "r²SCAN, half a hole": 538.81, "LAK, whole hole": 538.63}}, "change_from_the_perfect_film_eV": {"edge": {"r²SCAN, whole hole": 0.16, "r²SCAN, half a hole": -0.02, "LAK, whole hole": 0.08}, "mean energy": {"r²SCAN, whole hole": 0.46, "r²SCAN, half a hole": 0.26, "LAK, whole hole": 0.42}}, "run_times": ["r²SCAN ground state, with core levels and field gradients, in VASP, 2 runs (170 to 171 atoms): 719 to 1,255 s each on 16 vCPUs (AMD EPYC).", "r²SCAN single point with a core hole, and its absorption at that density, in VASP, 2 runs (170 to 171 atoms): 2,697 to 4,931 s each on 16 vCPUs (AMD EPYC, Intel Xeon).", "r²SCAN single point with half a core hole, and its absorption at that density, in VASP, 2 runs (170 to 171 atoms): 2,920 to 2,962 s each on 16 vCPUs (AMD EPYC).", "LAK single point with a core hole, and its absorption at that density, in VASP, 2 runs (170 to 171 atoms): 1,608 to 1,625 s each on 16 vCPUs (AMD EPYC).", "LAK ground state, with core levels and field gradients, in VASP, 2 runs (170 to 171 atoms): 664 to 826 s each on 16 vCPUs (AMD EPYC, Intel Xeon)."]}